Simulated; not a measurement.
{"series": "Metals through monolayer h-BN with no defect, at 4% biaxial tension", "what_changes": "the metal", "about": "These values are gathered from the members' own records, and the series may have further members that aren't given here. A pair of members is compared in the methods that have both. The methods disagree on it if two put it in opposite orders, each by more than any stated margin, and it's otherwise too close to tell if one is within that margin. Signs are counted likewise. A percentage is null where the mean size is within the margin. Agreement between methods doesn't show that they're right.", "quantities": [{"quantity": "the barrier for one neutral atom to pass through, from where it lands on the upper face (0 where it falls into the opening; a low one can hide a deep trap, as it leaves out the energy to get away), in eV", "methods_and_checks": ["Plane-wave PAW DFT in our DFT code, on a neutral, free-standing sheet. r²SCAN+rVV10 (in TaS₂ and NbS₂, rev-vdW-DF2) relaxed the minima and paths, which the learned potential PET-MAD-S 1.6 proposed, and the other functionals are single points at its structures. The barriers are unchecked, as we found no measured one for a metal's passage through a known opening. Against related measurements, mostly on supported sheets or bulk crystals, r²SCAN+rVV10 missed two of our marks. Taking a top under the free atom's energy plus 0.3 eV as passable, it gave 4 of 5 reported outcomes (3 of them inferred with DFT's help), but not the only one that was blocked, Au at bilayer silica. For K on graphene it gave a binding 46% (0.46 eV) stronger, and a height just over 7% lower, than those on graphite, against marks of 25% and 7%. It met our marks on 6 bond lengths in graphene's holes (1.2% off on average; 4 are EXAFS fits of N-doped carbon powders) and on adatoms' sites and magnetism (5 of 6 right, but not Co's site). The search can miss a lower path or minimum. A second one, with other random starts and twice the effort, moved 5 of 58 random cases' barriers by over 0.1 eV: one down by 0.4 eV (53%), and four up by 8 to 14%. Another learned potential led DFT to a barrier over 0.1 eV lower in 2 of 27 (by 4 to 5%), and to such a deeper minimum in 1 of 28 (by 7% of its binding). Cells about twice as large moved 10 barriers by 0.05 eV on average (1.5% of their mean, but 45% of the smallest), and their binding energies by up to 7%, though the cases that depend most on the k-mesh weren't among them. In 4 cases VASP, on the same structures, differed by up to 0.02 eV in the barrier (at most 8%) and up to 0.13 eV in the binding energy (29% of that one)."], "members": [{"member": "Li", "r²SCAN+rVV10": 5.05, "HSE06+rVV10": 5.13, "rev-vdW-DF2": 5.23, "RPBE": 5.34}, {"member": "Na", "r²SCAN+rVV10": 8.15, "HSE06+rVV10": 8.39, "rev-vdW-DF2": 8.4, "RPBE": 8.41}, {"member": "Al", "r²SCAN+rVV10": 4.7, "HSE06+rVV10": 4.84, "rev-vdW-DF2": 5.0, "RPBE": 5.01}, {"member": "Ti", "note": "In r²SCAN+rVV10 the cell's moment is 4 μB at the upper landing and 2 at the top, so the barrier assumes that the spin changes freely on the way.", "r²SCAN+rVV10": 3.21, "HSE06+rVV10": 3.37, "rev-vdW-DF2": 2.98, "RPBE": 3.22}, {"member": "Cr", "note": "In r²SCAN+rVV10 the cell's moment is 6 μB at the upper landing and 4 at the top, so the barrier assumes that the spin changes freely on the way.", "r²SCAN+rVV10": 4.64, "HSE06+rVV10": 4.93, "rev-vdW-DF2": 4.48, "RPBE": 4.77}, {"member": "Mn", "note": "In r²SCAN+rVV10 the cell's moment is 5 μB at the upper landing and 3 at the top, so the barrier assumes that the spin changes freely on the way.", "r²SCAN+rVV10": 4.76, "HSE06+rVV10": 5.52, "rev-vdW-DF2": 4.5, "RPBE": 4.95}, {"member": "Co", "note": "In r²SCAN+rVV10 the cell's moment is 3 μB at the upper landing and 1 at the top, so the barrier assumes that the spin changes freely on the way.", "r²SCAN+rVV10": 3.83, "HSE06+rVV10": 4.19, "rev-vdW-DF2": 3.39, "RPBE": 3.87}, {"member": "Ni", "r²SCAN+rVV10": 3.51, "HSE06+rVV10": 3.79, "rev-vdW-DF2": 3.87, "RPBE": 4.2}, {"member": "Cu", "r²SCAN+rVV10": 5.1, "HSE06+rVV10": 5.38, "rev-vdW-DF2": 5.41, "RPBE": 5.55}, {"member": "Mo", "note": "In r²SCAN+rVV10 the cell's moment is 6 μB at the upper landing and 0 at the top, so the barrier assumes that the spin changes freely on the way.", "r²SCAN+rVV10": 4.67, "HSE06+rVV10": 4.77, "rev-vdW-DF2": 3.76, "RPBE": 4.41}, {"member": "Ru", "r²SCAN+rVV10": 4.48, "HSE06+rVV10": 4.78, "rev-vdW-DF2": 4.36, "RPBE": 4.59}, {"member": "Rh", "r²SCAN+rVV10": 4.81, "HSE06+rVV10": 5.18, "rev-vdW-DF2": 4.82, "RPBE": 5.1}, {"member": "Pd", "r²SCAN+rVV10": 5.9, "HSE06+rVV10": 6.23, "rev-vdW-DF2": 6.01, "RPBE": 6.28}, {"member": "Ag", "r²SCAN+rVV10": 7.53, "HSE06+rVV10": 7.81, "rev-vdW-DF2": 7.69, "RPBE": 8.05}, {"member": "In", "r²SCAN+rVV10": 7.78, "HSE06+rVV10": 7.84, "rev-vdW-DF2": 8.04, "RPBE": 8.18}, {"member": "Ta", "note": "In r²SCAN+rVV10 the cell's moment is 3 μB at the upper landing and 1 at the top, so the barrier assumes that the spin changes freely on the way.", "r²SCAN+rVV10": 2.94, "HSE06+rVV10": 3.01, "rev-vdW-DF2": 2.82, "RPBE": 2.94}, {"member": "W", "note": "In r²SCAN+rVV10 the cell's moment is 6 μB at the upper landing and 0 at the top, so the barrier assumes that the spin changes freely on the way.", "r²SCAN+rVV10": 3.2, "HSE06+rVV10": 3.31, "rev-vdW-DF2": 2.62, "RPBE": 3.22}, {"member": "Ir", "r²SCAN+rVV10": 3.49, "HSE06+rVV10": 3.71, "rev-vdW-DF2": 3.55, "RPBE": 3.79}, {"member": "Pt", "r²SCAN+rVV10": 4.73, "HSE06+rVV10": 4.86, "rev-vdW-DF2": 4.73, "RPBE": 4.84}, {"member": "Au", "r²SCAN+rVV10": 7.02, "HSE06+rVV10": 7.18, "rev-vdW-DF2": 7.12, "RPBE": 7.38}], "agreement": {"margin": 0.1, "all methods": {"on_each_member's_sign": {"agree": 20, "disagree": 0}, "on_each_pair's_order": {"agree": 163, "disagree": 11, "too_close_to_tell": 16}}, "HSE06+rVV10 against r²SCAN+rVV10": {"on_each_member's_sign": {"agree": 20, "disagree": 0}, "on_each_pair's_order": {"agree": 169, "disagree": 2, "too_close_to_tell": 19}, "mean_difference": 0.236, "mean_absolute_difference_as_percent_of_the_mean_size": 4.7, "mean_absolute_difference_in_changes_between_members_as_percent_of_their_mean_size": 9.4}, "rev-vdW-DF2 against r²SCAN+rVV10": {"on_each_member's_sign": {"agree": 20, "disagree": 0}, "on_each_pair's_order": {"agree": 169, "disagree": 6, "too_close_to_tell": 15}, "mean_difference": -0.036, "mean_absolute_difference_as_percent_of_the_mean_size": 4.9, "mean_absolute_difference_in_changes_between_members_as_percent_of_their_mean_size": 20.9}, "RPBE against r²SCAN+rVV10": {"on_each_member's_sign": {"agree": 20, "disagree": 0}, "on_each_pair's_order": {"agree": 172, "disagree": 2, "too_close_to_tell": 16}, "mean_difference": 0.23, "mean_absolute_difference_as_percent_of_the_mean_size": 5.1, "mean_absolute_difference_in_changes_between_members_as_percent_of_their_mean_size": 14.2}}}, {"quantity": "the atom's binding energy in the deepest minimum that was found at the opening with the sheet's atoms in their places, from the free atom (positive where it binds), in eV", "methods_and_checks": ["Plane-wave PAW DFT in our DFT code, on a neutral, free-standing sheet. r²SCAN+rVV10 (in TaS₂ and NbS₂, rev-vdW-DF2) relaxed the minima and paths, which the learned potential PET-MAD-S 1.6 proposed, and the other functionals are single points at its structures. The barriers are unchecked, as we found no measured one for a metal's passage through a known opening. Against related measurements, mostly on supported sheets or bulk crystals, r²SCAN+rVV10 missed two of our marks. Taking a top under the free atom's energy plus 0.3 eV as passable, it gave 4 of 5 reported outcomes (3 of them inferred with DFT's help), but not the only one that was blocked, Au at bilayer silica. For K on graphene it gave a binding 46% (0.46 eV) stronger, and a height just over 7% lower, than those on graphite, against marks of 25% and 7%. It met our marks on 6 bond lengths in graphene's holes (1.2% off on average; 4 are EXAFS fits of N-doped carbon powders) and on adatoms' sites and magnetism (5 of 6 right, but not Co's site). The search can miss a lower path or minimum. A second one, with other random starts and twice the effort, moved 5 of 58 random cases' barriers by over 0.1 eV: one down by 0.4 eV (53%), and four up by 8 to 14%. Another learned potential led DFT to a barrier over 0.1 eV lower in 2 of 27 (by 4 to 5%), and to such a deeper minimum in 1 of 28 (by 7% of its binding). Cells about twice as large moved 10 barriers by 0.05 eV on average (1.5% of their mean, but 45% of the smallest), and their binding energies by up to 7%, though the cases that depend most on the k-mesh weren't among them. In 4 cases VASP, on the same structures, differed by up to 0.02 eV in the barrier (at most 8%) and up to 0.13 eV in the binding energy (29% of that one)."], "members": [{"member": "Li", "r²SCAN+rVV10": 0.16, "HSE06+rVV10": 0.15, "rev-vdW-DF2": 0.18, "RPBE": -0.05}, {"member": "Na", "r²SCAN+rVV10": 0.14, "HSE06+rVV10": 0.14, "rev-vdW-DF2": 0.15, "RPBE": -0.02}, {"member": "Al", "r²SCAN+rVV10": 0.4, "HSE06+rVV10": 0.39, "rev-vdW-DF2": 0.39, "RPBE": 0.0}, {"member": "Ti", "r²SCAN+rVV10": 1.05, "HSE06+rVV10": 0.9, "rev-vdW-DF2": 1.12, "RPBE": 0.59}, {"member": "Cr", "r²SCAN+rVV10": 0.31, "HSE06+rVV10": 0.22, "rev-vdW-DF2": 0.29, "RPBE": -0.1}, {"member": "Mn", "r²SCAN+rVV10": 0.16, "HSE06+rVV10": 0.17, "rev-vdW-DF2": 0.16, "RPBE": -0.08}, {"member": "Co", "r²SCAN+rVV10": 0.91, "HSE06+rVV10": 0.39, "rev-vdW-DF2": 0.71, "RPBE": 0.17}, {"member": "Ni", "r²SCAN+rVV10": 0.96, "HSE06+rVV10": 0.45, "rev-vdW-DF2": 1.39, "RPBE": 0.72}, {"member": "Cu", "r²SCAN+rVV10": 0.67, "HSE06+rVV10": 0.31, "rev-vdW-DF2": 0.42, "RPBE": -0.04}, {"member": "Mo", "r²SCAN+rVV10": 0.27, "HSE06+rVV10": 0.25, "rev-vdW-DF2": 0.28, "RPBE": -0.12}, {"member": "Ru", "r²SCAN+rVV10": 1.27, "HSE06+rVV10": 1.17, "rev-vdW-DF2": 1.52, "RPBE": 0.73}, {"member": "Rh", "r²SCAN+rVV10": 1.31, "HSE06+rVV10": 1.24, "rev-vdW-DF2": 1.62, "RPBE": 0.89}, {"member": "Pd", "r²SCAN+rVV10": 1.5, "HSE06+rVV10": 1.17, "rev-vdW-DF2": 1.31, "RPBE": 0.67}, {"member": "Ag", "r²SCAN+rVV10": 0.32, "HSE06+rVV10": 0.19, "rev-vdW-DF2": 0.2, "RPBE": -0.2}, {"member": "In", "r²SCAN+rVV10": 0.35, "HSE06+rVV10": 0.33, "rev-vdW-DF2": 0.33, "RPBE": -0.09}, {"member": "Ta", "r²SCAN+rVV10": 1.12, "HSE06+rVV10": 1.03, "rev-vdW-DF2": 0.99, "RPBE": 0.35}, {"member": "W", "r²SCAN+rVV10": 0.42, "HSE06+rVV10": 0.4, "rev-vdW-DF2": 0.44, "RPBE": -0.06}, {"member": "Ir", "r²SCAN+rVV10": 1.32, "HSE06+rVV10": 1.29, "rev-vdW-DF2": 1.57, "RPBE": 0.77}, {"member": "Pt", "r²SCAN+rVV10": 2.01, "HSE06+rVV10": 1.84, "rev-vdW-DF2": 2.06, "RPBE": 1.3}, {"member": "Au", "r²SCAN+rVV10": 0.62, "HSE06+rVV10": 0.39, "rev-vdW-DF2": 0.44, "RPBE": -0.14}], "agreement": {"margin": 0.1, "all methods": {"on_each_member's_sign": {"agree": 9, "disagree": 3, "too_close_to_tell": 8}, "on_each_pair's_order": {"agree": 115, "disagree": 11, "too_close_to_tell": 64}}, "HSE06+rVV10 against r²SCAN+rVV10": {"on_each_member's_sign": {"agree": 20, "disagree": 0}, "on_each_pair's_order": {"agree": 141, "disagree": 1, "too_close_to_tell": 48}, "mean_difference": -0.143, "mean_absolute_difference_as_percent_of_the_mean_size": 18.8, "mean_absolute_difference_in_changes_between_members_as_percent_of_their_mean_size": 28.7}, "rev-vdW-DF2 against r²SCAN+rVV10": {"on_each_member's_sign": {"agree": 20, "disagree": 0}, "on_each_pair's_order": {"agree": 154, "disagree": 4, "too_close_to_tell": 32}, "mean_difference": 0.015, "mean_absolute_difference_as_percent_of_the_mean_size": 16.6, "mean_absolute_difference_in_changes_between_members_as_percent_of_their_mean_size": 32.8}, "RPBE against r²SCAN+rVV10": {"on_each_member's_sign": {"agree": 9, "disagree": 3, "too_close_to_tell": 8}, "on_each_pair's_order": {"agree": 123, "disagree": 7, "too_close_to_tell": 60}, "mean_difference": -0.499, "mean_absolute_difference_as_percent_of_the_mean_size": 65.4, "mean_absolute_difference_in_changes_between_members_as_percent_of_their_mean_size": 38.5}}}]}